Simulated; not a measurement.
{"formula": "KAl2(PO4)2(OH)·4H2O", "space_group": "Pba2", "property": "phonon spectrum", "method": {"name": "harmonic phonons by finite displacements in r²SCAN+rVV10", "program": "The DFT code for the forces and phonopy 4.13 for the interpolation, with our own scripts for the force constants and sums", "known_error": "In our tests of r²SCAN on insulators without moments, the highest optical frequency at Γ, without any longitudinal shift, was typically 1.3% from the measured one (91 crystals) and the entropy at 298 K 1.2% (62), with nine in ten within about 6 and 4%, but one soft polar mode was 30% too low."}, "notes": ["The force constants are from frozen waves at 8 distinct wavevectors, on a superlattice that is at least 10 Å across.", "The LO–TO splitting is from Born charges and ε∞ found by perturbation theory with r²SCAN.", "The optical frequencies at Γ are without the shift of the longitudinal modes.", "The sums over the modes are given whether or not the crystal survives to each temperature, and leave out anharmonicity and thermal expansion.", "An instability between the calculated wavevectors could be missed, as could a weak one to a uniform strain.", "The Debye temperature is that of a Debye spectrum with the same mean frequency, and can lie far from the usual one, which rests on the sound waves.", "The dispersion's lines are in the reciprocal axes of the conventional cell, and run from Γ up to the wave that doubles the primitive cell. A point with * is interpolated, which is least sure for the lowest branches, and can make a real mode imaginary. At ζ = 0 the longitudinal modes have their shift for that direction. Only the lowest and the highest modes are listed, and … stands for the rest.", "Wavevectors q are in the reciprocal axes of the conventional cell.", "The remaining notes are on the crystal's structure and ground state.", "The gap in r²SCAN+rVV10 is typically 20 to 30% too narrow, by our tests."], "caution": "Some of these results are doubtful; see the notes after them.", "structure": {"cell": {"a": 9.239, "b": 9.784, "c": 5.455}, "sites": [["K", "2a", 0, 0, -0.0121], ["Al", "4c", 0.143, 0.3916, 0.0412], ["H", "2b", 0, 0.5, 0.3631], ["H", "4c", 0.0153, 0.7354, 0.3512], ["H", "4c", 0.1501, 0.2217, 0.3891], ["H", "4c", 0.2091, 0.8759, 0.4342], ["H", "4c", 0.2381, 0.5325, 0.4114], ["P", "4c", 0.1466, 0.6744, 0.7867], ["O", "2b", 0, 0.5, 0.1868], ["O", "4c", 0.0195, 0.3294, 0.8025], ["O", "4c", 0.0753, 0.2425, 0.2644], ["O", "4c", 0.1854, 0.7045, 0.5169], ["O", "4c", 0.2141, 0.5361, 0.8564], ["O", "4c", 0.202, 0.7867, 0.9573], ["O", "4c", 0.2288, 0.9519, 0.3199]], "relaxed_in": "r²SCAN+rVV10", "starting_structure": "a calculated one from the Materials Project"}, "values": {"has_imaginary_modes": false, "highest_frequency_cm-1": 3802, "optical_frequencies_at_gamma_cm-1": [82, 83, 92, 99, 103, 114, 118, 118, 126, 127, 136, 143, 147, 168, 174, 174, 180, 181, 182, 184, 186, 196, 212, 215, 228, 229, 238, 238, 239, 240, 244, 251, 251, 252, 270, 271, 273, 284, 288, 296, 300, 302, 302, 308, 308, 316, 322, 322, 331, 340, 341, 357, 364, 367, 368, 382, 382, 384, 387, 391, 392, 402, 412, 413, 429, 436, 447, 451, 453, 454, 462, 490, 498, 507, 508, 522, 533, 554, 554, 558, 576, 581, 592, 596, 597, 622, 632, 634, 648, 652, 653, 656, 661, 667, 676, 678, 680, 689, 765, 778, 814, 835, 865, 892, 905, 914, 956, 962, 965, 977, 982, 1000, 1002, 1003, 1008, 1034, 1039, 1045, 1052, 1060, 1066, 1073, 1075, 1085, 1090, 1095, 1102, 1103, 1110, 1125, 1153, 1157, 1180, 1565, 1571, 1580, 1585, 1625, 1626, 1633, 1646, 3192, 3193, 3207, 3212, 3290, 3296, 3298, 3312, 3350, 3355, 3358, 3371, 3422, 3427, 3459, 3469, 3800, 3800], "highest_longitudinal_frequency_at_gamma_cm-1": 3802, "frequencies_at_zone_boundary_cm-1": {"q = (0, 0, 1/2)": [60, 65, 77, 91, 96, 101, 103, 103, 117, 122, 131, 132, 138, 145, 150, 155, 163, 166, 174, 176, 177, 180, 182, 190, 196, 199, 201, 208, 215, 227, 232, 236, 236, 242, 251, 252, 254, 269, 274, 275, 276, 285, 294, 295, 296, 301, 301, 309, 309, 312, 330, 334, 334, 354, 355, 360, 367, 372, 376, 387, 393, 395, 401, 402, 404, 425, 430, 430, 437, 438, 452, 463, 464, 472, 492, 499, 503, 513, 529, 549, 552, 559, 563, 576, 584, 588, 600, 606, 620, 622, 636, 636, 644, 646, 659, 663, 665, 670, 676, 694, 697, 732, 779, 805, 833, 856, 894, 906, 913, 959, 968, 969, 983, 988, 1007, 1009, 1009, 1013, 1034, 1042, 1044, 1054, 1057, 1059, 1064, 1068, 1080, 1093, 1097, 1124, 1125, 1134, 1142, 1149, 1152, 1158, 1564, 1571, 1578, 1580, 1622, 1627, 1631, 1656, 3196, 3197, 3204, 3207, 3293, 3295, 3300, 3306, 3354, 3356, 3357, 3366, 3430, 3449, 3455, 3464, 3801, 3802], "q = (0, 1/2, 0)": [61, 61, 71, 71, 88, 88, 109, 109, 115, 115, 118, 118, 138, 138, 153, 153, 168, 168, 171, 171, 177, 177, 184, 184, 202, 202, 212, 212, 222, 222, 241, 241, 248, 248, 256, 256, 266, 266, 275, 275, 278, 278, 295, 295, 304, 304, 312, 312, 322, 322, 334, 334, 349, 349, 351, 351, 366, 366, 376, 376, 390, 390, 405, 405, 409, 409, 421, 421, 445, 445, 456, 456, 464, 464, 492, 492, 510, 510, 529, 529, 562, 562, 577, 577, 578, 578, 601, 601, 628, 628, 644, 644, 649, 649, 666, 666, 670, 670, 685, 685, 736, 736, 805, 805, 826, 826, 936, 936, 939, 939, 943, 943, 984, 984, 1000, 1000, 1005, 1005, 1046, 1046, 1047, 1047, 1064, 1064, 1077, 1077, 1091, 1091, 1104, 1104, 1115, 1115, 1151, 1151, 1174, 1174, 1573, 1573, 1576, 1576, 1630, 1630, 1638, 1638, 3192, 3192, 3209, 3209, 3293, 3293, 3318, 3318, 3349, 3349, 3375, 3375, 3447, 3447, 3451, 3451, 3800, 3800], "q = (1/2, 0, 0)": [62, 62, 73, 73, 98, 98, 103, 103, 109, 109, 123, 123, 137, 137, 146, 146, 156, 156, 166, 166, 169, 169, 189, 189, 197, 197, 209, 209, 234, 234, 240, 240, 254, 254, 262, 262, 266, 266, 277, 277, 288, 288, 294, 294, 302, 302, 312, 312, 326, 326, 333, 333, 338, 338, 351, 351, 367, 367, 374, 374, 384, 384, 393, 393, 408, 408, 434, 434, 444, 444, 455, 455, 460, 460, 494, 494, 510, 510, 521, 521, 564, 564, 567, 567, 579, 579, 608, 608, 632, 632, 637, 637, 650, 650, 666, 666, 671, 671, 680, 680, 741, 741, 794, 794, 861, 861, 889, 889, 955, 955, 964, 964, 978, 978, 1002, 1002, 1006, 1006, 1038, 1038, 1050, 1050, 1061, 1061, 1080, 1080, 1091, 1091, 1100, 1100, 1119, 1119, 1150, 1150, 1171, 1171, 1567, 1567, 1582, 1582, 1626, 1626, 1640, 1640, 3200, 3200, 3215, 3215, 3295, 3295, 3312, 3312, 3353, 3353, 3372, 3372, 3425, 3425, 3465, 3465, 3800, 3800], "q = (1/2, 0, 1/2)": [74, 74, 90, 90, 98, 98, 117, 117, 122, 122, 133, 133, 139, 139, 148, 148, 158, 158, 168, 168, 175, 175, 184, 184, 198, 198, 209, 209, 217, 217, 227, 227, 236, 236, 257, 257, 266, 266, 278, 278, 285, 285, 293, 293, 300, 300, 304, 304, 313, 313, 324, 324, 346, 346, 360, 360, 370, 370, 384, 384, 390, 390, 400, 400, 418, 418, 422, 422, 451, 451, 457, 457, 462, 462, 506, 506, 512, 512, 528, 528, 561, 561, 570, 570, 575, 575, 602, 602, 618, 618, 636, 636, 649, 649, 661, 661, 670, 670, 680, 680, 720, 720, 790, 790, 855, 855, 880, 880, 954, 954, 971, 971, 977, 977, 1009, 1009, 1011, 1011, 1043, 1043, 1050, 1050, 1058, 1058, 1068, 1068, 1082, 1082, 1117, 1117, 1128, 1128, 1140, 1140, 1155, 1155, 1567, 1567, 1579, 1579, 1624, 1624, 1644, 1644, 3200, 3200, 3203, 3203, 3296, 3296, 3302, 3302, 3355, 3355, 3362, 3362, 3436, 3436, 3460, 3460, 3802, 3802], "q = (1/2, 1/2, 0)": [78, 78, 82, 82, 88, 88, 96, 96, 105, 105, 129, 129, 135, 135, 148, 148, 166, 166, 169, 169, 175, 175, 189, 189, 194, 194, 208, 208, 232, 232, 240, 240, 254, 254, 257, 257, 268, 268, 270, 270, 275, 275, 297, 297, 309, 309, 316, 316, 323, 323, 329, 329, 341, 341, 352, 352, 363, 363, 380, 380, 386, 386, 392, 392, 407, 407, 429, 429, 437, 437, 454, 454, 469, 469, 490, 490, 528, 528, 532, 532, 554, 554, 565, 565, 576, 576, 610, 610, 619, 619, 641, 641, 651, 651, 666, 666, 667, 667, 718, 718, 720, 720, 801, 801, 823, 823, 930, 930, 937, 937, 970, 970, 971, 971, 1001, 1001, 1005, 1005, 1039, 1039, 1050, 1050, 1066, 1066, 1075, 1075, 1089, 1089, 1108, 1108, 1110, 1110, 1158, 1158, 1170, 1170, 1573, 1573, 1575, 1575, 1634, 1634, 1634, 1634, 3204, 3204, 3205, 3205, 3294, 3294, 3319, 3319, 3351, 3351, 3370, 3370, 3446, 3446, 3450, 3450, 3800, 3800], "q = (0, 1/2, 1/2)": [80, 80, 91, 91, 96, 96, 109, 109, 117, 117, 135, 135, 142, 142, 153, 153, 164, 164, 177, 177, 181, 181, 190, 190, 199, 199, 201, 201, 211, 211, 222, 222, 234, 234, 248, 248, 257, 257, 278, 278, 284, 284, 295, 295, 301, 301, 307, 307, 321, 321, 327, 327, 345, 345, 356, 356, 366, 366, 388, 388, 391, 391, 405, 405, 417, 417, 422, 422, 439, 439, 451, 451, 478, 478, 495, 495, 520, 520, 531, 531, 558, 558, 565, 565, 584, 584, 599, 599, 621, 621, 632, 632, 641, 641, 660, 660, 674, 674, 685, 685, 719, 719, 803, 803, 821, 821, 927, 927, 936, 936, 949, 949, 989, 989, 1008, 1008, 1011, 1011, 1040, 1040, 1052, 1052, 1058, 1058, 1066, 1066, 1090, 1090, 1111, 1111, 1128, 1128, 1147, 1147, 1151, 1151, 1570, 1570, 1575, 1575, 1627, 1627, 1642, 1642, 3196, 3196, 3206, 3206, 3293, 3293, 3305, 3305, 3351, 3351, 3367, 3367, 3444, 3444, 3452, 3452, 3802, 3802], "q = (1/2, 1/2, 1/2)": [84, 84, 85, 85, 104, 104, 110, 110, 125, 125, 135, 135, 136, 136, 150, 150, 156, 156, 167, 167, 184, 184, 190, 190, 190, 190, 202, 202, 225, 225, 229, 229, 246, 246, 251, 251, 262, 262, 273, 273, 279, 279, 298, 298, 300, 300, 301, 301, 319, 319, 325, 325, 340, 340, 355, 355, 378, 378, 378, 378, 399, 399, 403, 403, 414, 414, 429, 429, 434, 434, 460, 460, 462, 462, 500, 500, 516, 516, 546, 546, 548, 548, 577, 577, 578, 578, 594, 594, 609, 609, 629, 629, 653, 653, 660, 660, 669, 669, 701, 701, 711, 711, 800, 800, 823, 823, 914, 914, 943, 943, 970, 970, 973, 973, 1010, 1010, 1010, 1010, 1042, 1042, 1055, 1055, 1060, 1060, 1066, 1066, 1087, 1087, 1115, 1115, 1126, 1126, 1145, 1145, 1150, 1150, 1572, 1572, 1572, 1572, 1634, 1634, 1636, 1636, 3201, 3201, 3202, 3202, 3294, 3294, 3306, 3306, 3352, 3352, 3366, 3366, 3446, 3446, 3449, 3449, 3802, 3802]}, "dispersion_cm-1": {"(ζ, 0, 0)": {"ζ = 0": [0, 0, 0, 82, 83, 92, 99, 103, 114, 118, 119, 126, 127, 136, 143, 147, 168, "…", 3422, 3427, 3461, 3469, 3800, 3800], "ζ = 1/4*": [36, 41, 59, 81, 85, 92, 102, 102, 106, 118, 120, 127, 129, 139, 144, "…", 3423, 3427, 3462, 3468, 3800, 3800], "ζ = 1/2": [62, 62, 73, 73, 98, 98, 103, 103, 109, 109, 123, 123, 137, 137, 146, 146, 156, 156, 166, 166, 169, 169, 189, 189, 197, 197, 209, 209, 234, 234, "…", 3353, 3353, 3372, 3372, 3425, 3425, 3465, 3465, 3800, 3800]}, "(0, ζ, 0)": {"ζ = 0": [0, 0, 0, 82, 83, 92, 101, 103, 117, 118, 119, 126, 127, 136, 144, 147, 168, "…", 3422, 3432, 3459, 3469, 3800, 3800], "ζ = 1/4*": [34, 39, 59, 77, 78, 91, 103, 112, 115, 118, 122, 123, 131, 134, 148, "…", 3433, 3437, 3455, 3464, 3800, 3800], "ζ = 1/2": [61, 61, 71, 71, 88, 88, 109, 109, 115, 115, 118, 118, 138, 138, 153, 153, 168, 168, 171, 171, 177, 177, 184, 184, 202, 202, 212, 212, 222, 222, "…", 3349, 3349, 3375, 3375, 3447, 3447, 3451, 3451, 3800, 3800]}, "(0, 0, ζ)": {"ζ = 0": [0, 0, 0, 82, 83, 92, 99, 108, 114, 118, 118, 126, 127, 136, 143, 147, 168, "…", 3450, 3459, 3469, 3800, 3802], "ζ = 1/4*": [48, 54, 84, 90, 90, 100, 102, 103, 109, 118, 118, 126, 136, 136, 145, "…", 3450, 3457, 3466, 3801, 3802], "ζ = 1/2": [60, 65, 77, 91, 96, 101, 103, 103, 117, 122, 131, 132, 138, 145, 150, "…", 3449, 3455, 3464, 3801, 3802]}}, "density_of_states": {"bin_width_cm-1": 200, "percent_of_modes": [16, 23, 15, 10, 7, 14, 0, 2, 2, 0, 0, 0, 0, 0, 0, 1, 7, 2, 0, 1]}, "mean_frequency_cm-1": 894, "mean_frequency_by_element_cm-1": {"K": 128, "Al": 428, "H": 1701, "P": 657, "O": 502}, "debye_temperature_of_the_mean_frequency_K": 1715, "widest_gap_cm-1": 1536, "branch_groups": [{"branches": 74, "range_cm-1": [0, 479], "kinetic_energy_percent": {"O": 69, "Al": 10}}, {"branches": 28, "range_cm-1": [490, 765], "kinetic_energy_percent": {"O": 48, "H": 27, "Al": 14, "P": 11}}, {"branches": 12, "range_cm-1": [778, 989], "kinetic_energy_percent": {"H": 88}}, {"branches": 4, "range_cm-1": [1000, 1013], "kinetic_energy_percent": {"O": 80}}, {"branches": 18, "range_cm-1": [1034, 1180], "kinetic_energy_percent": {"O": 43, "H": 33, "P": 23}}, {"branches": 4, "range_cm-1": [1564, 1585], "kinetic_energy_percent": {"H": 93}}, {"branches": 4, "range_cm-1": [1622, 1656], "kinetic_energy_percent": {"H": 93}}, {"branches": 4, "range_cm-1": [3192, 3216], "kinetic_energy_percent": {"H": 94}}, {"branches": 4, "range_cm-1": [3290, 3323], "kinetic_energy_percent": {"H": 94}}, {"branches": 4, "range_cm-1": [3349, 3397], "kinetic_energy_percent": {"H": 94}}, {"branches": 4, "range_cm-1": [3422, 3469], "kinetic_energy_percent": {"H": 94}}, {"branches": 2, "range_cm-1": [3800, 3802], "kinetic_energy_percent": {"H": 94}}], "zero_point_energy_meV_per_atom": 166.2, "vibrational_free_energy_meV_per_atom": {"50 K": 166, "100 K": 165, "200 K": 160, "298 K": 150, "600 K": 94, "1000 K": -24}, "vibrational_entropy_J_per_K_mol_atoms": {"50 K": 0.6, "100 K": 2.7, "200 K": 7.5, "298 K": 12.1, "600 K": 23.1, "1000 K": 33.2}, "isochoric_heat_capacity_J_per_K_mol_atoms": {"50 K": 1.5, "100 K": 4.6, "200 K": 9.7, "298 K": 13.0, "600 K": 18.3, "1000 K": 21.0}, "isochoric_specific_heat_at_298_K_J_per_g_K": 0.946, "mean_on_site_force_constant_N_per_m": {"K": 45, "Al": 349, "H": 256, "P": 1058, "O": 442}, "rms_displacement_along_one_axis_at_298_K_Å": {"K": 0.128, "Al": 0.074, "H": 0.169, "P": 0.07, "O": 0.098}, "rms_displacement_along_one_axis_at_0_K_Å": {"K": 0.062, "Al": 0.045, "H": 0.137, "P": 0.04, "O": 0.06}, "rms_displacement_by_axis_at_298_K_Å": {"K": {"a": 0.096, "b": 0.138, "c": 0.145}, "Al": {"a": 0.07, "b": 0.072, "c": 0.08}, "H": {"a": 0.169, "b": 0.183, "c": 0.153}, "P": {"a": 0.069, "b": 0.072, "c": 0.069}, "O": {"a": 0.094, "b": 0.103, "c": 0.097}}}, "ground_state": {"method": "r²SCAN+rVV10", "program": "dft", "energy_above_hull_meV_per_atom": 0, "magnetic_order": "none"}, "notes_on_the_results": {"notes": ["The zone's boundary is listed only where a wave doubles the cell. The softest mode there has 68% of its kinetic energy on O and 15% on K. H moves furthest.", "The displacements are rough, since they rest on long waves that slide layers, chains or molecules past one another."]}, "run_times": {"this_property": ["r²SCAN+rVV10 single point, 373 runs: from 11 s (54 atoms, 32 k-points) to 59 s (108 atoms, 16 k-points) on 16 vCPUs, summing to 2.6 h.", "r²SCAN DFPT permittivity and Born charges with their ground state (54 atoms, 24 k-points, further k-points of its own for the field's response): 24 s on 16 vCPUs (AMD EPYC).", "phonopy, phonon spectrum and thermal properties from given force constants (54 atoms): 29 s on 4 vCPUs (Intel Xeon).", "phonopy, phonon density of states from given force constants (54 atoms): 4 s on 4 vCPUs (Intel Xeon).", "phonopy, phonon dispersion from given force constants (54 atoms): 3 s on 4 vCPUs (Intel Xeon).", "Together these used 41 vCPU-hours."]}}